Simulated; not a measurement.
{"series": "A radical breaks one of a surface atom's bonds (the etchant: H; the atom's end groups: H; the atom's bonds to the solid: 3; the atom that the radical attacks: the reacting one; the kind of bond: one to the solid)", "what_changes": "the surface and its site, and where an atom has unlike bonds the one that breaks", "about": "These values are gathered from the members' own records, and the series may have further members that aren't given here. A pair of members is compared in the methods that have both. The methods disagree on it if two put it in opposite orders, each by more than any stated margin, and it's otherwise too close to tell if one is within that margin. Signs are counted likewise. A percentage is null where the mean size is within the margin. Agreement between methods doesn't show that they're right.", "quantities": [{"quantity": "the barrier from the lowest earlier minimum on the surface to the saddle, in eV", "methods_and_checks": [{"for": ["4H-SiC(000-1), with one H on each top C atom; site 1; (*Si)₃CH; bond to *Si (a back bond)", "4H-SiC(0001), with one H on each top Si atom; site 1; (*C)₃SiH; bond to *C (a back bond)", "Ge(100)-(2×1), with one H on each dimer atom; site 1; (*Ge)₂(*GeH)GeH; bond to *GeH (a dimer bond)", "Ge(110), with one H on each top Ge atom; site 1; (*Ge)(*GeH)₂GeH; bond to *Ge (a back bond)", "Ge(111), with one H on each top Ge atom; site 1; (*Ge)₃GeH; bond to *Ge (a back bond)", "Si(110), with one H on each top Si atom; site 1; (*Si)(*SiH)₂SiH; bond to *Si (a back bond)", "Si₀.₅Ge₀.₅(100)-(2×1), with one H on each dimer atom; site 2; (*Ge)(*GeH)(*Si)SiH; bond to *Ge (a back bond)", "Si₀.₅Ge₀.₅(100)-(2×1), with one H on each dimer atom; site 2; (*Ge)(*GeH)(*Si)SiH; bond to *Si (a back bond)", "Si₀.₅Ge₀.₅(100)-(2×1), with one H on each dimer atom; site 4; (*Ge)₂(*GeH)SiH; bond to *Ge (a back bond)", "Si₀.₅Ge₀.₅(100)-(2×1), with one H on each dimer atom; site 5; (*Ge)(*Si)(*SiH)GeH; bond to *Ge (a back bond)", "Si₀.₅Ge₀.₅(100)-(2×1), with one H on each dimer atom; site 5; (*Ge)(*Si)(*SiH)GeH; bond to *Si (a back bond)", "Si₀.₅Ge₀.₅(100)-(2×1), with one H on each dimer atom; site 5; (*Ge)(*Si)(*SiH)GeH; bond to *SiH (a dimer bond)", "Si₀.₅Ge₀.₅(100)-(2×1), with one H on each dimer atom; site 6; (*GeH)(*Si)₂SiH; bond to *GeH (a dimer bond)", "Si₀.₅Ge₀.₅(100)-(2×1), with one H on each dimer atom; site 6; (*GeH)(*Si)₂SiH; bond to *Si (a back bond)", "diamond(111), with one H on each top C atom; site 1; (*C)₃CH; bond to *C (a back bond)"], "about": "Plane-wave PAW DFT on slabs in VASP 6.6.1, with no zero-point terms. A learned potential proposed the structures, r²SCAN+rVV10 converged them, and any other method is a single point on those. For five abstractions of H from silanes and germane by H or Br atoms in the gas, whose measured activation energies are 0.03 to 0.22 eV, r²SCAN+rVV10 and HSE06-D3(BJ) gave no barrier, and CCSD(T) on r²SCAN+rVV10's paths was 67% too low, so all missed our mark. The highest step of one atom's removal didn't predict the measured activation energies of eight whole etches of Si and SiO₂, and missed our mark. Three of those, all by halogens or their atoms, had a stage for which no path to a stable product was found, and the other five were off by 0.8 eV on average (about 80%). These checks, and any counts of repeated searches, are from calculations in our DFT code, another code. The quickest 26 of 28 steps that were searched afresh in both codes had the same sort of outcome, though in one a search found only a part of the path. Their r²SCAN+rVV10 barriers and other energies differed by a mean 0.018 eV (under 2%), and by at most 0.05 eV but for two reaction energies (0.13 and 0.28 eV), whose searches probably found different products. The other 2 weren't compared. RPBE has no dispersion term, so can put a state that dispersion binds, as it does a large adsorbed molecule, far too high. The methods' agreement is therefore also counted without it. A value “on a cluster” is a hybrid's on the slab, corrected to the named method on a cluster that is cut from it, and so isn't independent of that hybrid's."}, {"for": ["Ge(110), with one H on each top Ge atom; site 1; (*Ge)(*GeH)₂GeH; bond to *GeH (a chain bond)", "Si(110), with one H on each top Si atom; site 1; (*Si)(*SiH)₂SiH; bond to *SiH (a chain bond)"], "about": "Plane-wave PAW DFT on slabs in VASP 6.6.1, with no zero-point terms. A learned potential proposed the structures, r²SCAN+rVV10 converged them, and any other method is a single point on those. For five abstractions of H from silanes and germane by H or Br atoms in the gas, whose measured activation energies are 0.03 to 0.22 eV, r²SCAN+rVV10 and HSE06-D3(BJ) gave no barrier, and CCSD(T) on r²SCAN+rVV10's paths was 67% too low, so all missed our mark. The highest step of one atom's removal didn't predict the measured activation energies of eight whole etches of Si and SiO₂, and missed our mark. Three of those, all by halogens or their atoms, had a stage for which no path to a stable product was found, and the other five were off by 0.8 eV on average (about 80%). These checks, and any counts of repeated searches, are from calculations in our DFT code, another code. The quickest 26 of 28 steps that were searched afresh in both codes had the same sort of outcome, though in one a search found only a part of the path. Their r²SCAN+rVV10 barriers and other energies differed by a mean 0.018 eV (under 2%), and by at most 0.05 eV but for two reaction energies (0.13 and 0.28 eV), whose searches probably found different products. The other 2 weren't compared. RPBE has no dispersion term, so can put a state that dispersion binds, as it does a large adsorbed molecule, far too high. The methods' agreement is therefore also counted without it."}], "members": [{"member": "4H-SiC(000-1), with one H on each top C atom; site 1; (*Si)₃CH; bond to *Si (a back bond)", "note": "Its own record lists a doubt.", "r²SCAN+rVV10": 1.11, "CCSD(T) on a cluster": 1.38, "HSE06-D3(BJ)": 1.17, "rev-vdW-DF2": 0.92, "RPBE": 0.99, "ωB97M-V on a cluster": 1.29}, {"member": "4H-SiC(0001), with one H on each top Si atom; site 1; (*C)₃SiH; bond to *C (a back bond)", "note": "Its own record lists a doubt.", "r²SCAN+rVV10": 0.52, "HSE06-D3(BJ)": 0.64, "rev-vdW-DF2": 0.38, "RPBE": 0.49, "ωB97M-V on a cluster": 0.73}, {"member": "Ge(100)-(2×1), with one H on each dimer atom; site 1; (*Ge)₂(*GeH)GeH; bond to *GeH (a dimer bond)", "note": "A path with no barrier was found. Its path was found by leading the etchant in along one line, and a free one may react elsewhere first."}, {"member": "Ge(110), with one H on each top Ge atom; site 1; (*Ge)(*GeH)₂GeH; bond to *Ge (a back bond)", "note": "A path with no barrier was found."}, {"member": "Ge(110), with one H on each top Ge atom; site 1; (*Ge)(*GeH)₂GeH; bond to *GeH (a chain bond)", "note": "No path was found. A search for the etchant's first reaction there has a record of its own."}, {"member": "Ge(111), with one H on each top Ge atom; site 1; (*Ge)₃GeH; bond to *Ge (a back bond)", "note": "A path with no barrier was found. A search for the etchant's first reaction there has a record of its own. Its path was found by leading the etchant in along one line, and a free one may react elsewhere first."}, {"member": "Si(110), with one H on each top Si atom; site 1; (*Si)(*SiH)₂SiH; bond to *Si (a back bond)", "note": "A path with no barrier was found."}, {"member": "Si(110), with one H on each top Si atom; site 1; (*Si)(*SiH)₂SiH; bond to *SiH (a chain bond)", "note": "No path was found. A search for the etchant's first reaction there has a record of its own."}, {"member": "Si₀.₅Ge₀.₅(100)-(2×1), with one H on each dimer atom; site 2; (*Ge)(*GeH)(*Si)SiH; bond to *Ge (a back bond)", "note": "A path with no barrier was found."}, {"member": "Si₀.₅Ge₀.₅(100)-(2×1), with one H on each dimer atom; site 2; (*Ge)(*GeH)(*Si)SiH; bond to *Si (a back bond)", "note": "A path with no barrier was found."}, {"member": "Si₀.₅Ge₀.₅(100)-(2×1), with one H on each dimer atom; site 4; (*Ge)₂(*GeH)SiH; bond to *Ge (a back bond)", "note": "A path with no barrier was found."}, {"member": "Si₀.₅Ge₀.₅(100)-(2×1), with one H on each dimer atom; site 5; (*Ge)(*Si)(*SiH)GeH; bond to *Ge (a back bond)", "note": "A path with no barrier was found. A search for the etchant's first reaction there has a record of its own. Its path was found by leading the etchant in along one line, and a free one may react elsewhere first."}, {"member": "Si₀.₅Ge₀.₅(100)-(2×1), with one H on each dimer atom; site 5; (*Ge)(*Si)(*SiH)GeH; bond to *Si (a back bond)", "note": "A path with no barrier was found. A search for the etchant's first reaction there has a record of its own. Its path was found by leading the etchant in along one line, and a free one may react elsewhere first."}, {"member": "Si₀.₅Ge₀.₅(100)-(2×1), with one H on each dimer atom; site 5; (*Ge)(*Si)(*SiH)GeH; bond to *SiH (a dimer bond)", "note": "A path with no barrier was found. Its path was found by leading the etchant in along one line, and a free one may react elsewhere first."}, {"member": "Si₀.₅Ge₀.₅(100)-(2×1), with one H on each dimer atom; site 6; (*GeH)(*Si)₂SiH; bond to *GeH (a dimer bond)", "note": "A path with no barrier was found. Its path was found by leading the etchant in along one line, and a free one may react elsewhere first."}, {"member": "Si₀.₅Ge₀.₅(100)-(2×1), with one H on each dimer atom; site 6; (*GeH)(*Si)₂SiH; bond to *Si (a back bond)", "note": "A path with no barrier was found. A search for the etchant's first reaction there has a record of its own. Its path was found by leading the etchant in along one line, and a free one may react elsewhere first."}, {"member": "diamond(111), with one H on each top C atom; site 1; (*C)₃CH; bond to *C (a back bond)", "note": "Its own record lists a doubt.", "r²SCAN+rVV10": 2.17, "CCSD(T) on a cluster": 2.32, "HSE06-D3(BJ)": 2.22, "rev-vdW-DF2": 2.07, "RPBE": 2.15, "ωB97M-V on a cluster": 2.32}], "agreement": {"margin": 0.03, "all methods but CCSD(T) on a cluster and RPBE and ωB97M-V on a cluster": {"on_each_member's_sign": {"agree": 3, "disagree": 0}, "on_each_pair's_order": {"agree": 3, "disagree": 0}}, "all methods": {"on_each_member's_sign": {"agree": 3, "disagree": 0}, "on_each_pair's_order": {"agree": 3, "disagree": 0}}, "HSE06-D3(BJ) against r²SCAN+rVV10": {"on_each_member's_sign": {"agree": 3, "disagree": 0}, "on_each_pair's_order": {"agree": 3, "disagree": 0}, "mean_difference": 0.0767, "mean_absolute_difference_as_percent_of_the_mean_size": 6.1, "mean_absolute_difference_in_changes_between_members_as_percent_of_their_mean_size": 4.2}, "rev-vdW-DF2 against r²SCAN+rVV10": {"on_each_member's_sign": {"agree": 3, "disagree": 0}, "on_each_pair's_order": {"agree": 3, "disagree": 0}, "mean_difference": -0.143, "mean_absolute_difference_as_percent_of_the_mean_size": 11.3, "mean_absolute_difference_in_changes_between_members_as_percent_of_their_mean_size": 5.5}, "RPBE against r²SCAN+rVV10": {"on_each_member's_sign": {"agree": 3, "disagree": 0}, "on_each_pair's_order": {"agree": 3, "disagree": 0}, "mean_difference": -0.0567, "mean_absolute_difference_as_percent_of_the_mean_size": 4.5, "mean_absolute_difference_in_changes_between_members_as_percent_of_their_mean_size": 6.1}, "ωB97M-V on a cluster against r²SCAN+rVV10": {"on_each_member's_sign": {"agree": 3, "disagree": 0}, "on_each_pair's_order": {"agree": 3, "disagree": 0}, "mean_difference": 0.18, "mean_absolute_difference_as_percent_of_the_mean_size": 14.2, "mean_absolute_difference_in_changes_between_members_as_percent_of_their_mean_size": 3.6}, "CCSD(T) on a cluster against r²SCAN+rVV10": {"on_each_member's_sign": {"agree": 2, "disagree": 0}, "on_each_pair's_order": {"agree": 1, "disagree": 0}, "mean_difference": 0.21, "mean_absolute_difference_as_percent_of_the_mean_size": 12.8, "mean_absolute_difference_in_changes_between_members_as_percent_of_their_mean_size": 11.3}}}, {"quantity": "the largest rise on the whole way from the reactants to the products, any desorption included, in eV", "methods_and_checks": [{"for": ["4H-SiC(000-1), with one H on each top C atom; site 1; (*Si)₃CH; bond to *Si (a back bond)", "4H-SiC(0001), with one H on each top Si atom; site 1; (*C)₃SiH; bond to *C (a back bond)", "Ge(100)-(2×1), with one H on each dimer atom; site 1; (*Ge)₂(*GeH)GeH; bond to *GeH (a dimer bond)", "Ge(110), with one H on each top Ge atom; site 1; (*Ge)(*GeH)₂GeH; bond to *Ge (a back bond)", "Ge(111), with one H on each top Ge atom; site 1; (*Ge)₃GeH; bond to *Ge (a back bond)", "Si(110), with one H on each top Si atom; site 1; (*Si)(*SiH)₂SiH; bond to *Si (a back bond)", "Si₀.₅Ge₀.₅(100)-(2×1), with one H on each dimer atom; site 2; (*Ge)(*GeH)(*Si)SiH; bond to *Ge (a back bond)", "Si₀.₅Ge₀.₅(100)-(2×1), with one H on each dimer atom; site 2; (*Ge)(*GeH)(*Si)SiH; bond to *Si (a back bond)", "Si₀.₅Ge₀.₅(100)-(2×1), with one H on each dimer atom; site 4; (*Ge)₂(*GeH)SiH; bond to *Ge (a back bond)", "Si₀.₅Ge₀.₅(100)-(2×1), with one H on each dimer atom; site 5; (*Ge)(*Si)(*SiH)GeH; bond to *Ge (a back bond)", "Si₀.₅Ge₀.₅(100)-(2×1), with one H on each dimer atom; site 5; (*Ge)(*Si)(*SiH)GeH; bond to *Si (a back bond)", "Si₀.₅Ge₀.₅(100)-(2×1), with one H on each dimer atom; site 5; (*Ge)(*Si)(*SiH)GeH; bond to *SiH (a dimer bond)", "Si₀.₅Ge₀.₅(100)-(2×1), with one H on each dimer atom; site 6; (*GeH)(*Si)₂SiH; bond to *GeH (a dimer bond)", "Si₀.₅Ge₀.₅(100)-(2×1), with one H on each dimer atom; site 6; (*GeH)(*Si)₂SiH; bond to *Si (a back bond)", "diamond(111), with one H on each top C atom; site 1; (*C)₃CH; bond to *C (a back bond)"], "about": "Plane-wave PAW DFT on slabs in VASP 6.6.1, with no zero-point terms. A learned potential proposed the structures, r²SCAN+rVV10 converged them, and any other method is a single point on those. For five abstractions of H from silanes and germane by H or Br atoms in the gas, whose measured activation energies are 0.03 to 0.22 eV, r²SCAN+rVV10 and HSE06-D3(BJ) gave no barrier, and CCSD(T) on r²SCAN+rVV10's paths was 67% too low, so all missed our mark. The highest step of one atom's removal didn't predict the measured activation energies of eight whole etches of Si and SiO₂, and missed our mark. Three of those, all by halogens or their atoms, had a stage for which no path to a stable product was found, and the other five were off by 0.8 eV on average (about 80%). These checks, and any counts of repeated searches, are from calculations in our DFT code, another code. The quickest 26 of 28 steps that were searched afresh in both codes had the same sort of outcome, though in one a search found only a part of the path. Their r²SCAN+rVV10 barriers and other energies differed by a mean 0.018 eV (under 2%), and by at most 0.05 eV but for two reaction energies (0.13 and 0.28 eV), whose searches probably found different products. The other 2 weren't compared. RPBE has no dispersion term, so can put a state that dispersion binds, as it does a large adsorbed molecule, far too high. The methods' agreement is therefore also counted without it. A value “on a cluster” is a hybrid's on the slab, corrected to the named method on a cluster that is cut from it, and so isn't independent of that hybrid's."}, {"for": ["Ge(110), with one H on each top Ge atom; site 1; (*Ge)(*GeH)₂GeH; bond to *GeH (a chain bond)", "Si(110), with one H on each top Si atom; site 1; (*Si)(*SiH)₂SiH; bond to *SiH (a chain bond)"], "about": "Plane-wave PAW DFT on slabs in VASP 6.6.1, with no zero-point terms. A learned potential proposed the structures, r²SCAN+rVV10 converged them, and any other method is a single point on those. For five abstractions of H from silanes and germane by H or Br atoms in the gas, whose measured activation energies are 0.03 to 0.22 eV, r²SCAN+rVV10 and HSE06-D3(BJ) gave no barrier, and CCSD(T) on r²SCAN+rVV10's paths was 67% too low, so all missed our mark. The highest step of one atom's removal didn't predict the measured activation energies of eight whole etches of Si and SiO₂, and missed our mark. Three of those, all by halogens or their atoms, had a stage for which no path to a stable product was found, and the other five were off by 0.8 eV on average (about 80%). These checks, and any counts of repeated searches, are from calculations in our DFT code, another code. The quickest 26 of 28 steps that were searched afresh in both codes had the same sort of outcome, though in one a search found only a part of the path. Their r²SCAN+rVV10 barriers and other energies differed by a mean 0.018 eV (under 2%), and by at most 0.05 eV but for two reaction energies (0.13 and 0.28 eV), whose searches probably found different products. The other 2 weren't compared. RPBE has no dispersion term, so can put a state that dispersion binds, as it does a large adsorbed molecule, far too high. The methods' agreement is therefore also counted without it."}], "members": [{"member": "4H-SiC(000-1), with one H on each top C atom; site 1; (*Si)₃CH; bond to *Si (a back bond)", "note": "Its own record lists a doubt.", "r²SCAN+rVV10": 1.11, "CCSD(T) on a cluster": 1.38, "HSE06-D3(BJ)": 1.17, "rev-vdW-DF2": 0.92, "RPBE": 1.07, "ωB97M-V on a cluster": 1.33}, {"member": "4H-SiC(0001), with one H on each top Si atom; site 1; (*C)₃SiH; bond to *C (a back bond)", "note": "Its own record lists a doubt.", "r²SCAN+rVV10": 0.52, "HSE06-D3(BJ)": 0.64, "rev-vdW-DF2": 0.42, "RPBE": 0.6, "ωB97M-V on a cluster": 0.79}, {"member": "Ge(100)-(2×1), with one H on each dimer atom; site 1; (*Ge)₂(*GeH)GeH; bond to *GeH (a dimer bond)", "note": "No saddle was found. Its own record lists a doubt. Its path was found by leading the etchant in along one line, and a free one may react elsewhere first.", "r²SCAN+rVV10": 0.0}, {"member": "Ge(110), with one H on each top Ge atom; site 1; (*Ge)(*GeH)₂GeH; bond to *Ge (a back bond)", "note": "No saddle was found. Its own record lists a doubt.", "r²SCAN+rVV10": 0.0}, {"member": "Ge(110), with one H on each top Ge atom; site 1; (*Ge)(*GeH)₂GeH; bond to *GeH (a chain bond)", "note": "No path was found. A search for the etchant's first reaction there has a record of its own."}, {"member": "Ge(111), with one H on each top Ge atom; site 1; (*Ge)₃GeH; bond to *Ge (a back bond)", "note": "No saddle was found. Its own record lists a doubt. A search for the etchant's first reaction there has a record of its own. Its path was found by leading the etchant in along one line, and a free one may react elsewhere first.", "r²SCAN+rVV10": 0.0}, {"member": "Si(110), with one H on each top Si atom; site 1; (*Si)(*SiH)₂SiH; bond to *Si (a back bond)", "note": "No saddle was found. Its own record lists a doubt.", "r²SCAN+rVV10": 0.0}, {"member": "Si(110), with one H on each top Si atom; site 1; (*Si)(*SiH)₂SiH; bond to *SiH (a chain bond)", "note": "No path was found. A search for the etchant's first reaction there has a record of its own."}, {"member": "Si₀.₅Ge₀.₅(100)-(2×1), with one H on each dimer atom; site 2; (*Ge)(*GeH)(*Si)SiH; bond to *Ge (a back bond)", "note": "No saddle was found. Its own record lists a doubt.", "r²SCAN+rVV10": 0.0}, {"member": "Si₀.₅Ge₀.₅(100)-(2×1), with one H on each dimer atom; site 2; (*Ge)(*GeH)(*Si)SiH; bond to *Si (a back bond)", "note": "No saddle was found. Its own record lists a doubt.", "r²SCAN+rVV10": 0.0}, {"member": "Si₀.₅Ge₀.₅(100)-(2×1), with one H on each dimer atom; site 4; (*Ge)₂(*GeH)SiH; bond to *Ge (a back bond)", "note": "No saddle was found. Its own record lists a doubt.", "r²SCAN+rVV10": 0.0}, {"member": "Si₀.₅Ge₀.₅(100)-(2×1), with one H on each dimer atom; site 5; (*Ge)(*Si)(*SiH)GeH; bond to *Ge (a back bond)", "note": "No saddle was found. Its own record lists a doubt. A search for the etchant's first reaction there has a record of its own. Its path was found by leading the etchant in along one line, and a free one may react elsewhere first.", "r²SCAN+rVV10": 0.0}, {"member": "Si₀.₅Ge₀.₅(100)-(2×1), with one H on each dimer atom; site 5; (*Ge)(*Si)(*SiH)GeH; bond to *Si (a back bond)", "note": "No saddle was found. Its own record lists a doubt. A search for the etchant's first reaction there has a record of its own. Its path was found by leading the etchant in along one line, and a free one may react elsewhere first.", "r²SCAN+rVV10": 0.0}, {"member": "Si₀.₅Ge₀.₅(100)-(2×1), with one H on each dimer atom; site 5; (*Ge)(*Si)(*SiH)GeH; bond to *SiH (a dimer bond)", "note": "No saddle was found. Its own record lists a doubt. Its path was found by leading the etchant in along one line, and a free one may react elsewhere first.", "r²SCAN+rVV10": 0.0}, {"member": "Si₀.₅Ge₀.₅(100)-(2×1), with one H on each dimer atom; site 6; (*GeH)(*Si)₂SiH; bond to *GeH (a dimer bond)", "note": "No saddle was found. Its own record lists a doubt. Its path was found by leading the etchant in along one line, and a free one may react elsewhere first.", "r²SCAN+rVV10": 0.0}, {"member": "Si₀.₅Ge₀.₅(100)-(2×1), with one H on each dimer atom; site 6; (*GeH)(*Si)₂SiH; bond to *Si (a back bond)", "note": "No saddle was found. Its own record lists a doubt. A search for the etchant's first reaction there has a record of its own. Its path was found by leading the etchant in along one line, and a free one may react elsewhere first.", "r²SCAN+rVV10": 0.0}, {"member": "diamond(111), with one H on each top C atom; site 1; (*C)₃CH; bond to *C (a back bond)", "note": "Its own record lists a doubt.", "r²SCAN+rVV10": 2.17, "CCSD(T) on a cluster": 2.36, "HSE06-D3(BJ)": 2.23, "rev-vdW-DF2": 2.07, "RPBE": 2.22, "ωB97M-V on a cluster": 2.39}], "agreement": {"margin": 0.03, "all methods but CCSD(T) on a cluster and RPBE and ωB97M-V on a cluster": {"on_each_member's_sign": {"agree": 3, "disagree": 0}, "on_each_pair's_order": {"agree": 3, "disagree": 0}}, "all methods": {"on_each_member's_sign": {"agree": 3, "disagree": 0}, "on_each_pair's_order": {"agree": 3, "disagree": 0}}, "HSE06-D3(BJ) against r²SCAN+rVV10": {"on_each_member's_sign": {"agree": 3, "disagree": 0}, "on_each_pair's_order": {"agree": 3, "disagree": 0}, "mean_difference": 0.08, "mean_absolute_difference_as_percent_of_the_mean_size": 6.3, "mean_absolute_difference_in_changes_between_members_as_percent_of_their_mean_size": 3.6}, "rev-vdW-DF2 against r²SCAN+rVV10": {"on_each_member's_sign": {"agree": 3, "disagree": 0}, "on_each_pair's_order": {"agree": 3, "disagree": 0}, "mean_difference": -0.13, "mean_absolute_difference_as_percent_of_the_mean_size": 10.3, "mean_absolute_difference_in_changes_between_members_as_percent_of_their_mean_size": 5.5}, "RPBE against r²SCAN+rVV10": {"on_each_member's_sign": {"agree": 3, "disagree": 0}, "on_each_pair's_order": {"agree": 3, "disagree": 0}, "mean_difference": 0.03, "mean_absolute_difference_as_percent_of_the_mean_size": 4.5, "mean_absolute_difference_in_changes_between_members_as_percent_of_their_mean_size": 7.3}, "ωB97M-V on a cluster against r²SCAN+rVV10": {"on_each_member's_sign": {"agree": 3, "disagree": 0}, "on_each_pair's_order": {"agree": 3, "disagree": 0}, "mean_difference": 0.237, "mean_absolute_difference_as_percent_of_the_mean_size": 18.7, "mean_absolute_difference_in_changes_between_members_as_percent_of_their_mean_size": 3.0}, "CCSD(T) on a cluster against r²SCAN+rVV10": {"on_each_member's_sign": {"agree": 2, "disagree": 0}, "on_each_pair's_order": {"agree": 1, "disagree": 0}, "mean_difference": 0.23, "mean_absolute_difference_as_percent_of_the_mean_size": 14.0, "mean_absolute_difference_in_changes_between_members_as_percent_of_their_mean_size": 7.5}}}, {"quantity": "the saddle's energy from the gas, in eV", "methods_and_checks": [{"for": ["4H-SiC(000-1), with one H on each top C atom; site 1; (*Si)₃CH; bond to *Si (a back bond)", "4H-SiC(0001), with one H on each top Si atom; site 1; (*C)₃SiH; bond to *C (a back bond)", "Ge(100)-(2×1), with one H on each dimer atom; site 1; (*Ge)₂(*GeH)GeH; bond to *GeH (a dimer bond)", "Ge(110), with one H on each top Ge atom; site 1; (*Ge)(*GeH)₂GeH; bond to *Ge (a back bond)", "Ge(111), with one H on each top Ge atom; site 1; (*Ge)₃GeH; bond to *Ge (a back bond)", "Si(110), with one H on each top Si atom; site 1; (*Si)(*SiH)₂SiH; bond to *Si (a back bond)", "Si₀.₅Ge₀.₅(100)-(2×1), with one H on each dimer atom; site 2; (*Ge)(*GeH)(*Si)SiH; bond to *Ge (a back bond)", "Si₀.₅Ge₀.₅(100)-(2×1), with one H on each dimer atom; site 2; (*Ge)(*GeH)(*Si)SiH; bond to *Si (a back bond)", "Si₀.₅Ge₀.₅(100)-(2×1), with one H on each dimer atom; site 4; (*Ge)₂(*GeH)SiH; bond to *Ge (a back bond)", "Si₀.₅Ge₀.₅(100)-(2×1), with one H on each dimer atom; site 5; (*Ge)(*Si)(*SiH)GeH; bond to *Ge (a back bond)", "Si₀.₅Ge₀.₅(100)-(2×1), with one H on each dimer atom; site 5; (*Ge)(*Si)(*SiH)GeH; bond to *Si (a back bond)", "Si₀.₅Ge₀.₅(100)-(2×1), with one H on each dimer atom; site 5; (*Ge)(*Si)(*SiH)GeH; bond to *SiH (a dimer bond)", "Si₀.₅Ge₀.₅(100)-(2×1), with one H on each dimer atom; site 6; (*GeH)(*Si)₂SiH; bond to *GeH (a dimer bond)", "Si₀.₅Ge₀.₅(100)-(2×1), with one H on each dimer atom; site 6; (*GeH)(*Si)₂SiH; bond to *Si (a back bond)", "diamond(111), with one H on each top C atom; site 1; (*C)₃CH; bond to *C (a back bond)"], "about": "Plane-wave PAW DFT on slabs in VASP 6.6.1, with no zero-point terms. A learned potential proposed the structures, r²SCAN+rVV10 converged them, and any other method is a single point on those. For five abstractions of H from silanes and germane by H or Br atoms in the gas, whose measured activation energies are 0.03 to 0.22 eV, r²SCAN+rVV10 and HSE06-D3(BJ) gave no barrier, and CCSD(T) on r²SCAN+rVV10's paths was 67% too low, so all missed our mark. The highest step of one atom's removal didn't predict the measured activation energies of eight whole etches of Si and SiO₂, and missed our mark. Three of those, all by halogens or their atoms, had a stage for which no path to a stable product was found, and the other five were off by 0.8 eV on average (about 80%). These checks, and any counts of repeated searches, are from calculations in our DFT code, another code. The quickest 26 of 28 steps that were searched afresh in both codes had the same sort of outcome, though in one a search found only a part of the path. Their r²SCAN+rVV10 barriers and other energies differed by a mean 0.018 eV (under 2%), and by at most 0.05 eV but for two reaction energies (0.13 and 0.28 eV), whose searches probably found different products. The other 2 weren't compared. RPBE has no dispersion term, so can put a state that dispersion binds, as it does a large adsorbed molecule, far too high. The methods' agreement is therefore also counted without it. A value “on a cluster” is a hybrid's on the slab, corrected to the named method on a cluster that is cut from it, and so isn't independent of that hybrid's."}, {"for": ["Ge(110), with one H on each top Ge atom; site 1; (*Ge)(*GeH)₂GeH; bond to *GeH (a chain bond)", "Si(110), with one H on each top Si atom; site 1; (*Si)(*SiH)₂SiH; bond to *SiH (a chain bond)"], "about": "Plane-wave PAW DFT on slabs in VASP 6.6.1, with no zero-point terms. A learned potential proposed the structures, r²SCAN+rVV10 converged them, and any other method is a single point on those. For five abstractions of H from silanes and germane by H or Br atoms in the gas, whose measured activation energies are 0.03 to 0.22 eV, r²SCAN+rVV10 and HSE06-D3(BJ) gave no barrier, and CCSD(T) on r²SCAN+rVV10's paths was 67% too low, so all missed our mark. The highest step of one atom's removal didn't predict the measured activation energies of eight whole etches of Si and SiO₂, and missed our mark. Three of those, all by halogens or their atoms, had a stage for which no path to a stable product was found, and the other five were off by 0.8 eV on average (about 80%). These checks, and any counts of repeated searches, are from calculations in our DFT code, another code. The quickest 26 of 28 steps that were searched afresh in both codes had the same sort of outcome, though in one a search found only a part of the path. Their r²SCAN+rVV10 barriers and other energies differed by a mean 0.018 eV (under 2%), and by at most 0.05 eV but for two reaction energies (0.13 and 0.28 eV), whose searches probably found different products. The other 2 weren't compared. RPBE has no dispersion term, so can put a state that dispersion binds, as it does a large adsorbed molecule, far too high. The methods' agreement is therefore also counted without it."}], "members": [{"member": "4H-SiC(000-1), with one H on each top C atom; site 1; (*Si)₃CH; bond to *Si (a back bond)", "note": "Its own record lists a doubt.", "r²SCAN+rVV10": 1.03, "CCSD(T) on a cluster": 1.37, "HSE06-D3(BJ)": 1.14, "rev-vdW-DF2": 0.83, "RPBE": 1.07, "ωB97M-V on a cluster": 1.33}, {"member": "4H-SiC(0001), with one H on each top Si atom; site 1; (*C)₃SiH; bond to *C (a back bond)", "note": "Its own record lists a doubt.", "r²SCAN+rVV10": 0.46, "HSE06-D3(BJ)": 0.63, "rev-vdW-DF2": 0.31, "RPBE": 0.57, "ωB97M-V on a cluster": 0.79}, {"member": "Ge(100)-(2×1), with one H on each dimer atom; site 1; (*Ge)₂(*GeH)GeH; bond to *GeH (a dimer bond)", "note": "A path with no barrier was found. Its path was found by leading the etchant in along one line, and a free one may react elsewhere first."}, {"member": "Ge(110), with one H on each top Ge atom; site 1; (*Ge)(*GeH)₂GeH; bond to *Ge (a back bond)", "note": "A path with no barrier was found."}, {"member": "Ge(110), with one H on each top Ge atom; site 1; (*Ge)(*GeH)₂GeH; bond to *GeH (a chain bond)", "note": "No path was found. A search for the etchant's first reaction there has a record of its own."}, {"member": "Ge(111), with one H on each top Ge atom; site 1; (*Ge)₃GeH; bond to *Ge (a back bond)", "note": "A path with no barrier was found. A search for the etchant's first reaction there has a record of its own. Its path was found by leading the etchant in along one line, and a free one may react elsewhere first."}, {"member": "Si(110), with one H on each top Si atom; site 1; (*Si)(*SiH)₂SiH; bond to *Si (a back bond)", "note": "A path with no barrier was found."}, {"member": "Si(110), with one H on each top Si atom; site 1; (*Si)(*SiH)₂SiH; bond to *SiH (a chain bond)", "note": "No path was found. A search for the etchant's first reaction there has a record of its own."}, {"member": "Si₀.₅Ge₀.₅(100)-(2×1), with one H on each dimer atom; site 2; (*Ge)(*GeH)(*Si)SiH; bond to *Ge (a back bond)", "note": "A path with no barrier was found."}, {"member": "Si₀.₅Ge₀.₅(100)-(2×1), with one H on each dimer atom; site 2; (*Ge)(*GeH)(*Si)SiH; bond to *Si (a back bond)", "note": "A path with no barrier was found."}, {"member": "Si₀.₅Ge₀.₅(100)-(2×1), with one H on each dimer atom; site 4; (*Ge)₂(*GeH)SiH; bond to *Ge (a back bond)", "note": "A path with no barrier was found."}, {"member": "Si₀.₅Ge₀.₅(100)-(2×1), with one H on each dimer atom; site 5; (*Ge)(*Si)(*SiH)GeH; bond to *Ge (a back bond)", "note": "A path with no barrier was found. A search for the etchant's first reaction there has a record of its own. Its path was found by leading the etchant in along one line, and a free one may react elsewhere first."}, {"member": "Si₀.₅Ge₀.₅(100)-(2×1), with one H on each dimer atom; site 5; (*Ge)(*Si)(*SiH)GeH; bond to *Si (a back bond)", "note": "A path with no barrier was found. A search for the etchant's first reaction there has a record of its own. Its path was found by leading the etchant in along one line, and a free one may react elsewhere first."}, {"member": "Si₀.₅Ge₀.₅(100)-(2×1), with one H on each dimer atom; site 5; (*Ge)(*Si)(*SiH)GeH; bond to *SiH (a dimer bond)", "note": "A path with no barrier was found. Its path was found by leading the etchant in along one line, and a free one may react elsewhere first."}, {"member": "Si₀.₅Ge₀.₅(100)-(2×1), with one H on each dimer atom; site 6; (*GeH)(*Si)₂SiH; bond to *GeH (a dimer bond)", "note": "A path with no barrier was found. Its path was found by leading the etchant in along one line, and a free one may react elsewhere first."}, {"member": "Si₀.₅Ge₀.₅(100)-(2×1), with one H on each dimer atom; site 6; (*GeH)(*Si)₂SiH; bond to *Si (a back bond)", "note": "A path with no barrier was found. A search for the etchant's first reaction there has a record of its own. Its path was found by leading the etchant in along one line, and a free one may react elsewhere first."}, {"member": "diamond(111), with one H on each top C atom; site 1; (*C)₃CH; bond to *C (a back bond)", "note": "Its own record lists a doubt.", "r²SCAN+rVV10": 2.05, "CCSD(T) on a cluster": 2.36, "HSE06-D3(BJ)": 2.23, "rev-vdW-DF2": 1.93, "RPBE": 2.22, "ωB97M-V on a cluster": 2.39}], "agreement": {"margin": 0.03, "all methods but CCSD(T) on a cluster and RPBE and ωB97M-V on a cluster": {"on_each_member's_sign": {"agree": 3, "disagree": 0}, "on_each_pair's_order": {"agree": 3, "disagree": 0}}, "all methods": {"on_each_member's_sign": {"agree": 3, "disagree": 0}, "on_each_pair's_order": {"agree": 3, "disagree": 0}}, "HSE06-D3(BJ) against r²SCAN+rVV10": {"on_each_member's_sign": {"agree": 3, "disagree": 0}, "on_each_pair's_order": {"agree": 3, "disagree": 0}, "mean_difference": 0.153, "mean_absolute_difference_as_percent_of_the_mean_size": 13.0, "mean_absolute_difference_in_changes_between_members_as_percent_of_their_mean_size": 4.4}, "rev-vdW-DF2 against r²SCAN+rVV10": {"on_each_member's_sign": {"agree": 3, "disagree": 0}, "on_each_pair's_order": {"agree": 3, "disagree": 0}, "mean_difference": -0.157, "mean_absolute_difference_as_percent_of_the_mean_size": 13.3, "mean_absolute_difference_in_changes_between_members_as_percent_of_their_mean_size": 5.0}, "RPBE against r²SCAN+rVV10": {"on_each_member's_sign": {"agree": 3, "disagree": 0}, "on_each_pair's_order": {"agree": 3, "disagree": 0}, "mean_difference": 0.107, "mean_absolute_difference_as_percent_of_the_mean_size": 9.0, "mean_absolute_difference_in_changes_between_members_as_percent_of_their_mean_size": 8.2}, "ωB97M-V on a cluster against r²SCAN+rVV10": {"on_each_member's_sign": {"agree": 3, "disagree": 0}, "on_each_pair's_order": {"agree": 3, "disagree": 0}, "mean_difference": 0.323, "mean_absolute_difference_as_percent_of_the_mean_size": 27.4, "mean_absolute_difference_in_changes_between_members_as_percent_of_their_mean_size": 2.5}, "CCSD(T) on a cluster against r²SCAN+rVV10": {"on_each_member's_sign": {"agree": 2, "disagree": 0}, "on_each_pair's_order": {"agree": 1, "disagree": 0}, "mean_difference": 0.325, "mean_absolute_difference_as_percent_of_the_mean_size": 21.1, "mean_absolute_difference_in_changes_between_members_as_percent_of_their_mean_size": 2.9}}}, {"quantity": "the adsorption energy, in eV", "methods_and_checks": ["Plane-wave PAW DFT on slabs in VASP 6.6.1, with no zero-point terms. A learned potential proposed the structures, r²SCAN+rVV10 converged them, and any other method is a single point on those. For five abstractions of H from silanes and germane by H or Br atoms in the gas, whose measured activation energies are 0.03 to 0.22 eV, r²SCAN+rVV10 and HSE06-D3(BJ) gave no barrier, and CCSD(T) on r²SCAN+rVV10's paths was 67% too low, so all missed our mark. The highest step of one atom's removal didn't predict the measured activation energies of eight whole etches of Si and SiO₂, and missed our mark. Three of those, all by halogens or their atoms, had a stage for which no path to a stable product was found, and the other five were off by 0.8 eV on average (about 80%). These checks, and any counts of repeated searches, are from calculations in our DFT code, another code. The quickest 26 of 28 steps that were searched afresh in both codes had the same sort of outcome, though in one a search found only a part of the path. Their r²SCAN+rVV10 barriers and other energies differed by a mean 0.018 eV (under 2%), and by at most 0.05 eV but for two reaction energies (0.13 and 0.28 eV), whose searches probably found different products. The other 2 weren't compared. RPBE has no dispersion term, so can put a state that dispersion binds, as it does a large adsorbed molecule, far too high. The methods' agreement is therefore also counted without it. A value “on a cluster” is a hybrid's on the slab, corrected to the named method on a cluster that is cut from it, and so isn't independent of that hybrid's."], "members": [{"member": "4H-SiC(000-1), with one H on each top C atom; site 1; (*Si)₃CH; bond to *Si (a back bond)", "note": "Its own record lists a doubt.", "r²SCAN+rVV10": -0.08, "CCSD(T) on a cluster": -0.01, "HSE06-D3(BJ)": -0.03, "rev-vdW-DF2": -0.09, "RPBE": 0.08, "ωB97M-V on a cluster": 0.04}, {"member": "4H-SiC(0001), with one H on each top Si atom; site 1; (*C)₃SiH; bond to *C (a back bond)", "note": "Its own record lists a doubt.", "r²SCAN+rVV10": -0.06, "HSE06-D3(BJ)": -0.01, "rev-vdW-DF2": -0.07, "RPBE": 0.08, "ωB97M-V on a cluster": 0.05}, {"member": "diamond(111), with one H on each top C atom; site 1; (*C)₃CH; bond to *C (a back bond)", "note": "Its own record lists a doubt.", "r²SCAN+rVV10": -0.12, "CCSD(T) on a cluster": 0.04, "HSE06-D3(BJ)": 0.0, "rev-vdW-DF2": -0.14, "RPBE": 0.07, "ωB97M-V on a cluster": 0.07}], "agreement": {"margin": 0.03, "all methods but CCSD(T) on a cluster and RPBE and ωB97M-V on a cluster": {"on_each_member's_sign": {"agree": 0, "disagree": 0, "too_close_to_tell": 3}, "on_each_pair's_order": {"agree": 0, "disagree": 0, "too_close_to_tell": 3}}, "all methods": {"on_each_member's_sign": {"agree": 0, "disagree": 3}, "on_each_pair's_order": {"agree": 0, "disagree": 1, "too_close_to_tell": 2}}, "HSE06-D3(BJ) against r²SCAN+rVV10": {"on_each_member's_sign": {"agree": 0, "disagree": 0, "too_close_to_tell": 3}, "on_each_pair's_order": {"agree": 0, "disagree": 0, "too_close_to_tell": 3}, "mean_difference": 0.0733, "mean_absolute_difference_as_percent_of_the_mean_size": 84.6, "mean_absolute_difference_in_changes_between_members_as_percent_of_their_mean_size": 116.7}, "rev-vdW-DF2 against r²SCAN+rVV10": {"on_each_member's_sign": {"agree": 3, "disagree": 0}, "on_each_pair's_order": {"agree": 2, "disagree": 0, "too_close_to_tell": 1}, "mean_difference": -0.0133, "mean_absolute_difference_as_percent_of_the_mean_size": 15.4, "mean_absolute_difference_in_changes_between_members_as_percent_of_their_mean_size": 16.7}, "RPBE against r²SCAN+rVV10": {"on_each_member's_sign": {"agree": 0, "disagree": 3}, "on_each_pair's_order": {"agree": 0, "disagree": 0, "too_close_to_tell": 3}, "mean_difference": 0.163, "mean_absolute_difference_as_percent_of_the_mean_size": 188.5, "mean_absolute_difference_in_changes_between_members_as_percent_of_their_mean_size": 83.3}, "ωB97M-V on a cluster against r²SCAN+rVV10": {"on_each_member's_sign": {"agree": 0, "disagree": 3}, "on_each_pair's_order": {"agree": 0, "disagree": 0, "too_close_to_tell": 3}, "mean_difference": 0.14, "mean_absolute_difference_as_percent_of_the_mean_size": 161.5, "mean_absolute_difference_in_changes_between_members_as_percent_of_their_mean_size": 133.3}, "CCSD(T) on a cluster against r²SCAN+rVV10": {"on_each_member's_sign": {"agree": 0, "disagree": 1, "too_close_to_tell": 1}, "on_each_pair's_order": {"agree": 0, "disagree": 1}, "mean_difference": 0.115, "mean_absolute_difference_as_percent_of_the_mean_size": 115.0, "mean_absolute_difference_in_changes_between_members_as_percent_of_their_mean_size": 225.0}}}, {"quantity": "the reaction energy, in eV", "methods_and_checks": [{"for": ["4H-SiC(000-1), with one H on each top C atom; site 1; (*Si)₃CH; bond to *Si (a back bond)", "4H-SiC(0001), with one H on each top Si atom; site 1; (*C)₃SiH; bond to *C (a back bond)", "Ge(100)-(2×1), with one H on each dimer atom; site 1; (*Ge)₂(*GeH)GeH; bond to *GeH (a dimer bond)", "Ge(110), with one H on each top Ge atom; site 1; (*Ge)(*GeH)₂GeH; bond to *Ge (a back bond)", "Ge(111), with one H on each top Ge atom; site 1; (*Ge)₃GeH; bond to *Ge (a back bond)", "Si(110), with one H on each top Si atom; site 1; (*Si)(*SiH)₂SiH; bond to *Si (a back bond)", "Si₀.₅Ge₀.₅(100)-(2×1), with one H on each dimer atom; site 2; (*Ge)(*GeH)(*Si)SiH; bond to *Ge (a back bond)", "Si₀.₅Ge₀.₅(100)-(2×1), with one H on each dimer atom; site 2; (*Ge)(*GeH)(*Si)SiH; bond to *Si (a back bond)", "Si₀.₅Ge₀.₅(100)-(2×1), with one H on each dimer atom; site 4; (*Ge)₂(*GeH)SiH; bond to *Ge (a back bond)", "Si₀.₅Ge₀.₅(100)-(2×1), with one H on each dimer atom; site 5; (*Ge)(*Si)(*SiH)GeH; bond to *Ge (a back bond)", "Si₀.₅Ge₀.₅(100)-(2×1), with one H on each dimer atom; site 5; (*Ge)(*Si)(*SiH)GeH; bond to *Si (a back bond)", "Si₀.₅Ge₀.₅(100)-(2×1), with one H on each dimer atom; site 5; (*Ge)(*Si)(*SiH)GeH; bond to *SiH (a dimer bond)", "Si₀.₅Ge₀.₅(100)-(2×1), with one H on each dimer atom; site 6; (*GeH)(*Si)₂SiH; bond to *GeH (a dimer bond)", "Si₀.₅Ge₀.₅(100)-(2×1), with one H on each dimer atom; site 6; (*GeH)(*Si)₂SiH; bond to *Si (a back bond)", "diamond(111), with one H on each top C atom; site 1; (*C)₃CH; bond to *C (a back bond)"], "about": "Plane-wave PAW DFT on slabs in VASP 6.6.1, with no zero-point terms. A learned potential proposed the structures, r²SCAN+rVV10 converged them, and any other method is a single point on those. For five abstractions of H from silanes and germane by H or Br atoms in the gas, whose measured activation energies are 0.03 to 0.22 eV, r²SCAN+rVV10 and HSE06-D3(BJ) gave no barrier, and CCSD(T) on r²SCAN+rVV10's paths was 67% too low, so all missed our mark. The highest step of one atom's removal didn't predict the measured activation energies of eight whole etches of Si and SiO₂, and missed our mark. Three of those, all by halogens or their atoms, had a stage for which no path to a stable product was found, and the other five were off by 0.8 eV on average (about 80%). These checks, and any counts of repeated searches, are from calculations in our DFT code, another code. The quickest 26 of 28 steps that were searched afresh in both codes had the same sort of outcome, though in one a search found only a part of the path. Their r²SCAN+rVV10 barriers and other energies differed by a mean 0.018 eV (under 2%), and by at most 0.05 eV but for two reaction energies (0.13 and 0.28 eV), whose searches probably found different products. The other 2 weren't compared. RPBE has no dispersion term, so can put a state that dispersion binds, as it does a large adsorbed molecule, far too high. The methods' agreement is therefore also counted without it. A value “on a cluster” is a hybrid's on the slab, corrected to the named method on a cluster that is cut from it, and so isn't independent of that hybrid's."}, {"for": ["Ge(110), with one H on each top Ge atom; site 1; (*Ge)(*GeH)₂GeH; bond to *GeH (a chain bond)", "Si(110), with one H on each top Si atom; site 1; (*Si)(*SiH)₂SiH; bond to *SiH (a chain bond)"], "about": "Plane-wave PAW DFT on slabs in VASP 6.6.1, with no zero-point terms. A learned potential proposed the structures, r²SCAN+rVV10 converged them, and any other method is a single point on those. For five abstractions of H from silanes and germane by H or Br atoms in the gas, whose measured activation energies are 0.03 to 0.22 eV, r²SCAN+rVV10 and HSE06-D3(BJ) gave no barrier, and CCSD(T) on r²SCAN+rVV10's paths was 67% too low, so all missed our mark. The highest step of one atom's removal didn't predict the measured activation energies of eight whole etches of Si and SiO₂, and missed our mark. Three of those, all by halogens or their atoms, had a stage for which no path to a stable product was found, and the other five were off by 0.8 eV on average (about 80%). These checks, and any counts of repeated searches, are from calculations in our DFT code, another code. The quickest 26 of 28 steps that were searched afresh in both codes had the same sort of outcome, though in one a search found only a part of the path. Their r²SCAN+rVV10 barriers and other energies differed by a mean 0.018 eV (under 2%), and by at most 0.05 eV but for two reaction energies (0.13 and 0.28 eV), whose searches probably found different products. The other 2 weren't compared. RPBE has no dispersion term, so can put a state that dispersion binds, as it does a large adsorbed molecule, far too high. The methods' agreement is therefore also counted without it."}], "members": [{"member": "4H-SiC(000-1), with one H on each top C atom; site 1; (*Si)₃CH; bond to *Si (a back bond)", "note": "Its own record lists a doubt.", "r²SCAN+rVV10": 0.38, "CCSD(T) on a cluster": 0.63, "HSE06-D3(BJ)": 0.44, "rev-vdW-DF2": 0.22, "RPBE": 0.41, "ωB97M-V on a cluster": 0.59}, {"member": "4H-SiC(0001), with one H on each top Si atom; site 1; (*C)₃SiH; bond to *C (a back bond)", "note": "Its own record lists a doubt.", "r²SCAN+rVV10": 0.42, "HSE06-D3(BJ)": 0.53, "rev-vdW-DF2": 0.35, "RPBE": 0.6, "ωB97M-V on a cluster": 0.58}, {"member": "Ge(100)-(2×1), with one H on each dimer atom; site 1; (*Ge)₂(*GeH)GeH; bond to *GeH (a dimer bond)", "note": "Its own record lists a doubt.", "r²SCAN+rVV10": -1.33, "HSE06-D3(BJ)": -1.28, "rev-vdW-DF2": -1.4, "RPBE": -1.18, "ωB97M-V on a cluster": -1.39}, {"member": "Ge(110), with one H on each top Ge atom; site 1; (*Ge)(*GeH)₂GeH; bond to *Ge (a back bond)", "note": "Its own record lists a doubt.", "r²SCAN+rVV10": -1.01, "HSE06-D3(BJ)": -0.92, "rev-vdW-DF2": -1.17, "RPBE": -1.07, "ωB97M-V on a cluster": -1.02}, {"member": "Ge(110), with one H on each top Ge atom; site 1; (*Ge)(*GeH)₂GeH; bond to *GeH (a chain bond)", "note": "Its own record lists a doubt. A search for the etchant's first reaction there has a record of its own. It's to the lowest product found. The first search's product gives -0.58 eV in r²SCAN+rVV10.", "r²SCAN+rVV10": -0.64, "HSE06-D3(BJ)": -0.58, "rev-vdW-DF2": -0.74, "RPBE": -0.46}, {"member": "Ge(111), with one H on each top Ge atom; site 1; (*Ge)₃GeH; bond to *Ge (a back bond)", "note": "Its own record lists a doubt. A search for the etchant's first reaction there has a record of its own.", "r²SCAN+rVV10": -0.83, "HSE06-D3(BJ)": -0.74, "rev-vdW-DF2": -0.98, "RPBE": -0.76, "ωB97M-V on a cluster": -0.83}, {"member": "Si(110), with one H on each top Si atom; site 1; (*Si)(*SiH)₂SiH; bond to *Si (a back bond)", "note": "Its own record lists a doubt.", "r²SCAN+rVV10": -0.94, "CCSD(T) on a cluster": -0.9, "HSE06-D3(BJ)": -0.87, "rev-vdW-DF2": -1.03, "RPBE": -0.88, "ωB97M-V on a cluster": -0.93}, {"member": "Si(110), with one H on each top Si atom; site 1; (*Si)(*SiH)₂SiH; bond to *SiH (a chain bond)", "note": "Its own record lists a doubt. A search for the etchant's first reaction there has a record of its own. It ends as Si49–H85–Si58, with the radical bridging the two atoms whose bond has parted.", "r²SCAN+rVV10": -0.48, "HSE06-D3(BJ)": -0.35, "rev-vdW-DF2": -0.58, "RPBE": -0.3}, {"member": "Si₀.₅Ge₀.₅(100)-(2×1), with one H on each dimer atom; site 2; (*Ge)(*GeH)(*Si)SiH; bond to *Ge (a back bond)", "note": "Its own record lists a doubt.", "r²SCAN+rVV10": -1.1, "HSE06-D3(BJ)": -1.02, "rev-vdW-DF2": -1.21, "RPBE": -1.01, "ωB97M-V on a cluster": -1.13}, {"member": "Si₀.₅Ge₀.₅(100)-(2×1), with one H on each dimer atom; site 2; (*Ge)(*GeH)(*Si)SiH; bond to *Si (a back bond)", "note": "Its own record lists a doubt.", "r²SCAN+rVV10": -1.03, "HSE06-D3(BJ)": -0.97, "rev-vdW-DF2": -1.11, "RPBE": -0.91, "ωB97M-V on a cluster": -1.02}, {"member": "Si₀.₅Ge₀.₅(100)-(2×1), with one H on each dimer atom; site 4; (*Ge)₂(*GeH)SiH; bond to *Ge (a back bond)", "note": "Its own record lists a doubt.", "r²SCAN+rVV10": -1.2, "HSE06-D3(BJ)": -1.12, "rev-vdW-DF2": -1.33, "RPBE": -1.15, "ωB97M-V on a cluster": -1.23}, {"member": "Si₀.₅Ge₀.₅(100)-(2×1), with one H on each dimer atom; site 5; (*Ge)(*Si)(*SiH)GeH; bond to *Ge (a back bond)", "note": "Its own record lists a doubt. A search for the etchant's first reaction there has a record of its own.", "r²SCAN+rVV10": -0.96, "HSE06-D3(BJ)": -0.88, "rev-vdW-DF2": -1.07, "RPBE": -0.88, "ωB97M-V on a cluster": -0.97}, {"member": "Si₀.₅Ge₀.₅(100)-(2×1), with one H on each dimer atom; site 5; (*Ge)(*Si)(*SiH)GeH; bond to *Si (a back bond)", "note": "Its own record lists a doubt. A search for the etchant's first reaction there has a record of its own.", "r²SCAN+rVV10": -0.89, "HSE06-D3(BJ)": -0.84, "rev-vdW-DF2": -1.0, "RPBE": -0.81, "ωB97M-V on a cluster": -0.85}, {"member": "Si₀.₅Ge₀.₅(100)-(2×1), with one H on each dimer atom; site 5; (*Ge)(*Si)(*SiH)GeH; bond to *SiH (a dimer bond)", "note": "Its own record lists a doubt.", "r²SCAN+rVV10": -1.2, "HSE06-D3(BJ)": -1.14, "rev-vdW-DF2": -1.26, "RPBE": -1.02, "ωB97M-V on a cluster": -1.15}, {"member": "Si₀.₅Ge₀.₅(100)-(2×1), with one H on each dimer atom; site 6; (*GeH)(*Si)₂SiH; bond to *GeH (a dimer bond)", "note": "Its own record lists a doubt.", "r²SCAN+rVV10": -1.49, "HSE06-D3(BJ)": -1.42, "rev-vdW-DF2": -1.56, "RPBE": -1.32, "ωB97M-V on a cluster": -1.54}, {"member": "Si₀.₅Ge₀.₅(100)-(2×1), with one H on each dimer atom; site 6; (*GeH)(*Si)₂SiH; bond to *Si (a back bond)", "note": "Its own record lists a doubt. A search for the etchant's first reaction there has a record of its own.", "r²SCAN+rVV10": -1.02, "HSE06-D3(BJ)": -0.96, "rev-vdW-DF2": -1.11, "RPBE": -0.91, "ωB97M-V on a cluster": -1.01}, {"member": "diamond(111), with one H on each top C atom; site 1; (*C)₃CH; bond to *C (a back bond)", "note": "Its own record lists a doubt.", "r²SCAN+rVV10": 1.48, "CCSD(T) on a cluster": 1.72, "HSE06-D3(BJ)": 1.61, "rev-vdW-DF2": 1.52, "RPBE": 1.77, "ωB97M-V on a cluster": 1.69}], "agreement": {"margin": 0.03, "all methods but CCSD(T) on a cluster and RPBE and ωB97M-V on a cluster": {"on_each_member's_sign": {"agree": 17, "disagree": 0}, "on_each_pair's_order": {"agree": 129, "disagree": 2, "too_close_to_tell": 5}}, "all methods": {"on_each_member's_sign": {"agree": 17, "disagree": 0}, "on_each_pair's_order": {"agree": 120, "disagree": 4, "too_close_to_tell": 12}}, "HSE06-D3(BJ) against r²SCAN+rVV10": {"on_each_member's_sign": {"agree": 17, "disagree": 0}, "on_each_pair's_order": {"agree": 130, "disagree": 0, "too_close_to_tell": 6}, "mean_difference": 0.0782, "mean_absolute_difference_as_percent_of_the_mean_size": 8.1, "mean_absolute_difference_in_changes_between_members_as_percent_of_their_mean_size": 3.6}, "rev-vdW-DF2 against r²SCAN+rVV10": {"on_each_member's_sign": {"agree": 17, "disagree": 0}, "on_each_pair's_order": {"agree": 129, "disagree": 0, "too_close_to_tell": 7}, "mean_difference": -0.0953, "mean_absolute_difference_as_percent_of_the_mean_size": 10.4, "mean_absolute_difference_in_changes_between_members_as_percent_of_their_mean_size": 6.5}, "RPBE against r²SCAN+rVV10": {"on_each_member's_sign": {"agree": 17, "disagree": 0}, "on_each_pair's_order": {"agree": 123, "disagree": 2, "too_close_to_tell": 11}, "mean_difference": 0.115, "mean_absolute_difference_as_percent_of_the_mean_size": 12.7, "mean_absolute_difference_in_changes_between_members_as_percent_of_their_mean_size": 11.8}, "ωB97M-V on a cluster against r²SCAN+rVV10": {"on_each_member's_sign": {"agree": 15, "disagree": 0}, "on_each_pair's_order": {"agree": 97, "disagree": 0, "too_close_to_tell": 8}, "mean_difference": 0.034, "mean_absolute_difference_as_percent_of_the_mean_size": 5.8, "mean_absolute_difference_in_changes_between_members_as_percent_of_their_mean_size": 11.8}, "CCSD(T) on a cluster against r²SCAN+rVV10": {"on_each_member's_sign": {"agree": 3, "disagree": 0}, "on_each_pair's_order": {"agree": 3, "disagree": 0}, "mean_difference": 0.177, "mean_absolute_difference_as_percent_of_the_mean_size": 18.9, "mean_absolute_difference_in_changes_between_members_as_percent_of_their_mean_size": 8.7}}}]}